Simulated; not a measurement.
{"formula": "Bi4GeTe7", "space_group": "P-3m1", "property": "a U for most anions' p and metals' d shells, and the gap", "method": {"name": "ACBN0, starting from the crystal as relaxed in r²SCAN+rVV10", "program": "Octopus 16.4; Quantum ESPRESSO 7.5", "run_in": "PBEsol+U by ACBN0", "as_run": ["Octopus calculated a U, less its J, for each shell below, from its own orbitals and occupations by ACBN0, self-consistently in PBEsol, without spin or spin–orbit coupling and with no atom moved."], "by_quantity": ["band gap: PBEsol with ACBN0's U's"], "in_general": "ACBN0 gives most anions' p shells and most metals' filled or filling d shells a U, from their Hartree–Fock energy, self-consistently in PBEsol without spin–orbit coupling. Its orbitals aren't orthogonalised, which can change gaps by 1 eV. A magnet starts from its ground state's order, and its orbitals' states aren't searched. On 67 crystals, four magnetic, our tests missed measured gaps by 0.5 eV on average, and by up to 2.4. Octopus calculates the U's and the bands, and Quantum ESPRESSO checks the gap with the same U's. Our own scripts read the gaps from them.", "caveats": ["The real crystal has Ge and Bi partly mixed. This is an ordered model of it."]}, "notes": ["Octopus calculated a U, less its J, for each shell below, from its own orbitals and occupations by ACBN0, self-consistently in PBEsol, without spin or spin–orbit coupling and with no atom moved.", "The band edges were sought on the k-mesh, and at the ground state's own edges and nearest valleys."], "values": {"band_gap_by_ACBN0_in_eV": 0.9, "mean_U_of_the_most_electronegative_anion's_p_shell_by_ACBN0_in_eV": 2.9}, "structure": {"cell": {"a": 4.359, "c": 24.436}, "sites": [["Bi", "2d", "1/3", "2/3", 0.1523], ["Bi", "2d", "1/3", "2/3", 0.4159], ["Ge", "1a", 0, 0, 0], ["Te", "1b", 0, 0, 0.5], ["Te", "2c", 0, 0, 0.2231], ["Te", "2d", "1/3", "2/3", 0.6549], ["Te", "2d", "1/3", "2/3", 0.9329]], "relaxed_in": "r²SCAN+rVV10", "starting_structure": "a calculated one from the Materials Project"}, "notes_on_the_results": {"notes": ["Hubbard U: Bi1 5d 15.59, Bi2 5d 15.59, Ge 3d 20.57, Te1 5p 3.12, Te2 5p 2.82, Te3 5p 2.87 and Te4 5p 2.79 eV. No other shell gets one. A state counts towards a U by its share on that shell, so the U is smaller, often by half, where the shell's band mixes with another.", "Band gap: those U's give 0.90 eV (Quantum ESPRESSO, which checks it, gives 0.91 eV). It is direct. In plain PBEsol, on the same structure, the gap is 0.51 eV."]}, "run_times": {"this_calculation": ["Octopus, PBEsol ACBN0 self-consistent DFT+U ground state with a second run without U (12 atoms, 32 k-points, 26×26×144 real-space grid): 70 min on 32 vCPUs (Intel Xeon)."]}}